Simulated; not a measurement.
{"formula": "YbSe", "space_group": "Fm-3m", "property": "plasma frequency and Fermi velocity", "method": {"name": "r²SCAN+rVV10", "program": "The DFT code and BoltzTraP2 26.3.1", "known_error": "In our tests on 28 metals, its plasma frequencies missed the measured ones by 13% in the median and were mostly too high, most of all in the magnets Fe and FeSn, at 1.7 and 2.6 times the measured."}, "notes": ["BoltzTraP2 interpolated the bands from 335 irreducible k-points. The sums over the Fermi surface are at 300 K, without spin–orbit coupling. The plasma frequency is Drude's, unscreened. All electrons are taken to have one mean free path λ, which isn't calculated. Correlations that make electrons heavier are left out.", "r²SCAN+rVV10 puts ytterbium's filled 4f states too high, so the real crystal may be a semiconductor, with no Fermi surface.", "The remaining notes are on the crystal's structure and ground state.", "r²SCAN binds trivalent Yb too weakly, by about 0.6 eV for each Yb atom beyond its usual error, and divalent YbCl₂ by 0.4, in our tests against measurement."], "caution": "Some of these results are doubtful; see the notes after them.", "structure": {"cell": {"a": 5.783}, "sites": [["Yb", "4a", 0, 0, 0], ["Se", "4b", 0.5, 0.5, 0.5]], "relaxed_in": "r²SCAN+rVV10", "starting_structure": "a measured one from the Crystallography Open Database"}, "values": {"plasma_frequency_eV": 1.29, "rms_fermi_velocity_1e5_m_per_s": 1.92, "resistivity_times_mean_free_path_1e-16_ohm_m2": 73.0}, "measured": ["The measured band gap is about 1.5 eV, from 4f to 5d states, at an unstated temperature, by optical absorption, on a film, taken here to be of the form with space group Fm-3m (Narayanamurti et al., Physical Review B, 1974).", "A measured gap includes the effects of vibrations and of spin–orbit coupling, which usually narrow it, and an optical one is lower again by the exciton's binding. Where the gap is indirect, a value that isn't said to be direct or indirect may be the lowest direct gap."], "ground_state": {"method": "r²SCAN+rVV10", "program": "dft", "energy_above_hull_meV_per_atom": 0, "magnetic_order": "none"}, "notes_on_the_results": {"notes": ["A gap has been measured in this crystal, though the bands that are used here have none. So it may really be no metal, and the results hold only for the calculated state.", "On their own k-mesh, these sums have 0.42 states per eV and atom at the Fermi level.", "The remaining notes are on the crystal's structure and ground state.", "r²SCAN puts ytterbium's filled 4f states too high, which often closes a gap. In that functional the crystal's electrons nearly fill whole bands, so the real one may well be a semiconductor.", "Spin–orbit coupling takes the ground state's density of states at the Fermi level from 0.47 to 1.53 per eV per atom. So large a change may come from a sharp peak, and is then unreliable."]}, "run_times": {"this_property": ["r²SCAN+rVV10 single point with band energies, 5 runs (2 atoms, 1,024 k-points): from 5 s (bands at 72 k-points) to 9 s (bands at 320 k-points) on 4 vCPUs (AMD EPYC), summing to 32 s.", "BoltzTraP2, band interpolation and Boltzmann transport, 3 runs (2 atoms, 8 bands): from 16 s (145 irreducible k-points) to 25 s (335 irreducible k-points) on 4 vCPUs (AMD EPYC), summing to 59 s.", "Together these used 6.1 vCPU-minutes."]}}